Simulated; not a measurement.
{"material": "amorphous Si₂₀S₅₃Te₂₇", "family": "infrared chalcogenide glasses", "design": {"base": "S", "second": "Te", "second_percent": 27, "third": "Si", "third_percent": 20, "fourth": null, "fourth_percent": 0}, "nominal_atomic_percent": {"S": 53.0, "Si": 20.0, "Te": 27.0}, "method": "One cell of this glass, which learned potentials quenched from the melt and DFT then relaxed. One cell's values scatter about the glass's. The melts were cooled under a load, which was chosen to bring six trial glasses near their measured densities. So fast a quench leaves more disorder than a real glass has, and the composition may really crystallise or unmix. VASP then calculated the cells in r²SCAN+rVV10 at one k-point, without spin. A cell counts as relaxed if no force is over 0.15 eV/Å. A learned potential proposes how the ions follow a strain or a field, and directions in which it slides are pinned. That can leave one cell's modulus a fifth too high. The moduli are Voigt's averages, an upper bound. Neighbours are counted within 0.4 Å of the sum of their covalent radii but not across four-membered rings, and their means are over the atoms. The mean bond length averages each kind of bond's median. The formation energy is from the elements' crystals and molecules, whose runs had their own cutoff and k-meshes, with no correction. The electrons' responses are plain r²SCAN's. The spectrum is of independent electrons on a finer mesh, with the empty bands raised by HSE06's shift. Tauc's line is fitted where α is 100,000 to 400,000 per cm. The index is at 1550 nm, from that spectrum alone. The index leaves out the defects' absorption, below the Tauc gap or under 0.25 eV in r²SCAN. A nearly gapless cell's index can be a fifth from the others'.", "check_against_measurements": {"summary": "Against measurements on chalcogenide films and glasses, this method's mean error, and its root-mean-square error in a change, were: density 3% low and 4% (32 cases, and 1 with no value); Young's modulus 14% low and 20% (32 cases); index 7% high and 11% (18 cases); dielectric constant κ 4% high and 24% (8 cases, and 2 with no value); Tauc gap 22% low and 29% (27 cases). Over amorphous materials of all sorts, they were 1% high and 2% for 50 bond lengths, and 1% high and 13% for 53 coordination numbers. Between like materials the Tauc gap did no better than predicting no change. There were too few cases to judge dielectric constant κ. No formation energy or thermal conductivity was compared.", "properties": {"density": {"bar": "met", "least_change_taken_as_resolved": "10%"}, "Young's modulus": {"bar": "missed, with an error in a change of 20%, against a bar of 13% and 44% for predicting no change", "least_change_taken_as_resolved": "22%"}, "refractive index": {"bar": "missed, with an error in a change of 11%, against a bar of 3.5% and 22% for predicting no change", "least_change_taken_as_resolved": "13%"}, "mean bond length": {"bar": "missed, with an error in a change of 2.7% among films, against a bar of 2% and 22% for predicting no change", "least_change_taken_as_resolved": "4%"}, "mean coordination number": {"bar": "missed, with an error in a change of 13% (15% among films), against a bar of 10% and 69% for predicting no change", "least_change_taken_as_resolved": "17%"}}, "failed": {"Tauc gap, between like materials": "an error in a change of 29%, against a bar of 9% and 24% for predicting no change"}}, "atoms_in_the_cell": {"S": 53, "Si": 20, "Te": 27}, "density_g_per_cm3": 3.114, "youngs_modulus_gpa": 12.097, "mean_coordination": 2.52, "mean_bond_length_angstrom": 2.311, "formation_energy_ev_per_atom": -0.339, "bulk_modulus_gpa": 9.441, "shear_modulus_gpa": 4.702, "failures": [], "structure_from_the_learned_potential": {"cubic_cell_side_angstrom": 14.448, "positions_angstrom": {"S": [[5.97, 2.831, 11.612], [4.625, 9.988, 9.141], [11.712, 11.608, 0.254], [13.837, 7.696, 5.599], [1.349, 5.104, 12.398], [6.151, 14.204, 13.432], [10.758, 5.56, 12.579], [13.253, 13.811, 2.605], [11.867, 7.908, 0.354], [6.702, 13.069, 10.051], [10.341, 9.591, 2.634], [13.929, 10.225, 2.138], [7.219, 10.556, 1.257], [11.698, 5.633, 7.373], [11.939, 0.093, 13.272], [3.58, 3.335, 4.415], [7.162, 2.353, 0.596], [2.788, 4.45, 1.221], [0.437, 6.321, 8.783], [12.666, 5.071, 13.099], [6.43, 3.257, 6.633], [5.197, 9.751, 12.91], [4.887, 6.018, 6.192], [9.006, 1.477, 12.206], [9.407, 2.199, 4.86], [8.401, 12.046, 10.477], [0.884, 1.053, 5.293], [9.172, 13.909, 0.75], [1.679, 7.359, 0.273], [1.576, 12.056, 4.084], [3.539, 12.539, 11.766], [14.059, 5.579, 2.578], [3.923, 14.422, 5.331], [1.565, 10.088, 12.847], [2.299, 6.915, 3.792], [12.896, 3.178, 12.266], [10.602, 12.745, 5.724], [8.374, 7.295, 0.614], [4.034, 5.355, 9.79], [0.046, 2.057, 0.577], [5.065, 8.15, 1.628], [6.993, 4.91, 3.484], [4.717, 5.932, 13.234], [7.682, 8.322, 3.908], [0.56, 12.964, 0.018], [10.894, 2.576, 0.66], [3.187, 2.751, 7.564], [6.139, 13.841, 2.467], [10.421, 6.091, 3.099], [3.734, 11.432, 0.825], [8.586, 6.008, 6.096], [2.364, 0.418, 2.247], [0.323, 4.609, 5.873]], "Si": [[2.837, 1.777, 5.673], [6.752, 5.078, 5.617], [8.499, 6.34, 3.986], [0.416, 0.137, 1.414], [3.45, 10.978, 13.192], [12.003, 9.802, 1.328], [13.504, 12.145, 1.269], [7.141, 8.511, 1.867], [0.397, 6.204, 4.47], [7.013, 1.687, 12.987], [4.424, 3.932, 6.277], [10.079, 0.934, 13.964], [1.597, 6.069, 1.974], [2.118, 14.043, 4.22], [13.71, 6.071, 7.054], [10.205, 7.683, 1.676], [12.607, 1.969, 14.008], [7.162, 0.216, 0.821], [5.273, 10.003, 0.583], [2.752, 5.673, 13.931]], "Te": [[11.665, 10.096, 9.032], [11.708, 1.859, 5.395], [4.007, 7.204, 11.292], [7.958, 0.413, 5.728], [12.14, 10.981, 5.442], [11.806, 2.296, 8.098], [8.967, 4.403, 9.548], [1.265, 11.804, 11.007], [12.698, 10.874, 11.492], [1.827, 11.083, 6.452], [7.633, 6.144, 11.174], [7.556, 8.275, 9.006], [13.769, 8.259, 10.08], [7.971, 12.925, 3.87], [2.126, 9.635, 9.162], [9.734, 12.538, 8.342], [2.253, 3.794, 10.598], [5.473, 12.039, 8.204], [0.726, 0.746, 11.124], [10.504, 8.872, 6.324], [1.715, 13.936, 8.848], [8.135, 10.322, 6.944], [11.39, 5.664, 10.07], [11.952, 14.231, 9.326], [3.591, 1.625, 11.704], [14.032, 12.435, 7.579], [9.744, 8.356, 10.596]]}}, "structure_relaxed_by_dft": {"cubic_cell_side_angstrom": 14.491, "positions_angstrom": {"S": [[5.814, 2.684, 11.66], [4.798, 9.955, 9.233], [11.776, 11.573, 0.079], [14.057, 7.862, 5.686], [1.203, 5.227, 12.482], [6.058, 14.149, 13.577], [10.573, 5.55, 12.659], [13.169, 13.81, 2.493], [11.919, 7.897, 0.311], [7.077, 12.51, 10.478], [10.412, 9.654, 2.558], [13.993, 10.272, 2.026], [7.166, 10.616, 1.243], [11.877, 5.881, 7.539], [11.843, 0.056, 13.211], [3.547, 3.438, 4.518], [7.094, 2.312, 0.592], [2.665, 4.42, 1.224], [0.645, 6.571, 8.87], [12.464, 5.044, 13.207], [6.51, 3.242, 6.563], [5.114, 9.748, 12.982], [4.987, 6.038, 6.349], [8.856, 1.366, 12.228], [9.439, 2.182, 4.852], [8.928, 11.677, 10.5], [0.832, 1.188, 5.436], [9.128, 13.927, 0.807], [1.678, 7.4, 0.361], [1.356, 12.228, 4.24], [3.509, 12.588, 11.932], [14.114, 5.668, 2.733], [3.84, 0.044, 5.316], [1.5, 10.114, 12.894], [2.414, 6.894, 3.834], [12.802, 3.219, 12.25], [10.694, 12.804, 5.607], [8.399, 7.388, 0.579], [3.935, 5.227, 9.943], [14.376, 2.055, 0.492], [5.116, 8.121, 1.637], [6.974, 5.025, 3.496], [4.636, 5.901, 13.329], [7.758, 8.414, 3.894], [0.551, 13.053, 14.452], [10.791, 2.53, 0.565], [3.287, 2.769, 7.658], [6.099, 13.921, 2.564], [10.426, 6.139, 3.046], [3.651, 11.366, 0.906], [8.675, 6.05, 6.069], [2.185, 0.505, 2.309], [0.424, 4.764, 6.048]], "Si": [[2.819, 1.863, 5.757], [6.821, 5.117, 5.643], [8.521, 6.408, 3.97], [0.294, 0.16, 1.372], [3.381, 10.96, 13.315], [12.068, 9.809, 1.233], [13.523, 12.172, 1.146], [7.177, 8.572, 1.865], [0.499, 6.3, 4.584], [6.878, 1.589, 13.055], [4.504, 3.956, 6.349], [9.981, 0.858, 13.963], [1.596, 6.087, 2.048], [1.977, 14.203, 4.304], [13.889, 6.279, 7.191], [10.241, 7.738, 1.627], [12.496, 1.941, 13.945], [7.116, 0.186, 0.876], [5.231, 9.985, 0.613], [2.658, 5.691, 14.012]], "Te": [[12.123, 10.277, 8.778], [11.8, 1.937, 5.215], [3.978, 7.14, 11.342], [8.133, 0.341, 5.756], [12.323, 11.1, 5.343], [12.082, 2.386, 7.89], [9.307, 4.278, 9.365], [1.374, 11.814, 11.012], [12.479, 10.976, 11.422], [1.909, 11.225, 6.527], [7.359, 5.549, 10.799], [7.614, 7.794, 9.203], [13.983, 8.423, 10.218], [7.878, 12.892, 3.898], [2.343, 9.72, 9.182], [9.895, 12.449, 8.112], [2.02, 3.804, 10.714], [5.834, 12.003, 8.449], [0.553, 0.74, 11.099], [10.713, 8.933, 6.171], [1.839, 14.031, 8.941], [8.392, 10.262, 6.898], [11.324, 6.0, 10.22], [12.055, 14.418, 9.196], [3.35, 1.622, 11.82], [14.13, 12.683, 7.713], [9.876, 8.71, 10.435]]}}, "run_times": ["melt and quench on a learned NEP in LAMMPS, and an anneal on PET-MAD-S 1.6, 6 runs (100 atoms): 1,359 to 1,423 s each on 4 vCPUs (AMD EPYC).", "r²SCAN+rVV10 relaxation in VASP, 6 runs (100 atoms): 538 to 1,885 s each on 16 vCPUs (AMD EPYC, Intel Xeon).", "r²SCAN response to a field in VASP, with no result, 2 runs: 105 to 4,987 s each on 16 vCPUs (AMD EPYC).", "r²SCAN+rVV10 elastic constants in VASP, 6 runs (100 atoms): 1,083 to 1,577 s each on 16 vCPUs (AMD EPYC, Intel Xeon).", "HSE06 levels in VASP, 4 runs (100 atoms): 154 to 1,188 s each on 16 vCPUs (Intel Xeon).", "r²SCAN optical spectrum in VASP, 4 runs (100 atoms): 511 to 912 s each on 16 vCPUs (AMD EPYC, Intel Xeon).", "r²SCAN response to a field in VASP, 2 runs (100 atoms): 2,970 to 4,806 s each on 16 vCPUs (AMD EPYC).", "r²SCAN+rVV10 force constants in VASP, 2 runs (100 atoms): 577 to 737 s each on 16 vCPUs (AMD EPYC, Intel Xeon)."]}